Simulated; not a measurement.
{"formula": "CdAlSbS", "space_group": "R3m", "property": "self-trapping of a carrier as a small polaron", "of": {"carrier": "hole"}, "method": {"name": "r²SCAN+rVV10 supercell at one k-point, searched from several distortions in PBEsol, with the carrier's self-interaction avoided by taking its energy from an orbital of the distorted, neutral cell and its forces from a run with a twentieth of it", "program": "VASP 6.6.1, with our DFT code for the permittivities", "known_error": "In 34 cases in oxides and halides, of which only three were free holes, it agreed with measurement on whether a carrier traps itself."}, "notes": ["A starting distortion around a single atom was calculated for Sb and S, and for no other element.", "The values leave out spin–orbit coupling.", "The remaining notes are on the crystal's structure and ground state.", "Without spin–orbit coupling, a narrow gap in r²SCAN+rVV10 of a compound of Sb, Te, Hg or Tl can be too wide as well as too narrow.", "With spin–orbit coupling a gap in r²SCAN+rVV10 is usually too narrow, so it needn't be nearer the real one than the gap without."], "values": {"trapping_energy_eV": 0.0}, "structure": {"cell": {"a": 4.267, "c": 20.548}, "sites": [["Cd", "3a", 0, 0, 0], ["Al", "3a", 0, 0, 0.4883], ["Sb", "3a", 0, 0, 0.8657], ["S", "3a", 0, 0, 0.3769]], "relaxed_in": "r²SCAN+rVV10", "starting_structure": "a calculated one, made by putting other elements into a structure from the Materials Project or the Crystallography Open Database and relaxing it with the learned potential PET-OMat"}, "ground_state": {"method": "r²SCAN+rVV10", "program": "our DFT code", "energy_above_hull_meV_per_atom": 36, "magnetic_order": "none"}, "notes_on_the_results": {"notes": ["The supercell has 48 atoms, and its images lie 11.2 Å apart. In that cell, at one mean-value k-point, away from Γ, VASP relaxed two starting distortions with PBEsol, in which none bound the hole, and then the likeliest of them with r²SCAN+rVV10. In r²SCAN+rVV10, at that k-point, the undistorted cell's highest filled orbital is 76% on Sb, 13% on Al and 8% on S, counting only what lies within spheres about the atoms.", "No self-trapped hole was found. From the likeliest starting structure it spread too far to count as localised in both functionals, even when the forces that it exerts on the atoms were artificially increased. So the trapping energy is given as 0. A large polaron, wider than the cell, isn't ruled out."]}, "run_times": {"this_property": ["Our DFT code, r²SCAN single point, 2 runs (4 atoms): 5 s (108 k-points) and 8 s (392 k-points) on 4 vCPUs.", "Our DFT code, r²SCAN single point with band energies, 4 runs (4 atoms, 242 k-points): from 4 s (bands at 12 k-points) to 12 s (bands at 150 k-points) on 4 vCPUs, summing to 28 s.", "Our DFT code, r²SCAN DFPT Γ-point phonons, permittivity and Born charges with their ground state (4 atoms, 392 k-points, further k-points of its own for the field's response): 3.9 min on 4 vCPUs (Intel Xeon Platinum 8259CL)."]}}